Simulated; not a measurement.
{"formula": "RbBr", "space_group": "Fm-3m", "property": "the gap in a hybrid that is tuned to an exact condition in this crystal", "method": {"name": "an optimally tuned hybrid, starting from the crystal as relaxed in r²SCAN+rVV10", "program": "Our DFT code; Quantum ESPRESSO 7.5 and the patched development version 8.0dev_s227 for the tuning; Wannier90 4.0.3", "run_in": "an optimally tuned hybrid with spin–orbit coupling", "in_general": "It is a PBE-based variant of Wing et al.'s hybrid (arXiv:2012.03278). Exact exchange has a share 1/ε∞ at long range. At short range it is tuned until removing an electron from a valence Wannier function costs its level's depth. Elements beyond Ni bring spin–orbit coupling. On 16 simple solids' measured cells, ours missed measured gaps by 0.13 eV on average, 0.4 at worst, allowing for omitted zero-point motion. Quantum ESPRESSO gives the energies, Wannier90 the function, pydefect the images' term and our DFT code the bands. Our own scripts find the share and the function's level and spread, and take spin–orbit coupling and off-mesh edges from a simpler hybrid.", "caveats": ["With r²SCAN's permittivity in place of a hybrid's, this version's gaps lay 0.1 eV under the published method's on average in 16 solids, and 0.3 eV under at most."]}, "notes": ["The crystal as relaxed in r²SCAN+rVV10 was calculated, with no atom moved, in a hybrid based on PBE whose share of exact exchange changes smoothly with the distance between electrons, from one value to another, and is half-way at 1.3 Å. That distance, set by a range parameter of 0.2 per bohr, is held fixed. Quantum ESPRESSO and Wannier90 tuned the share, and our DFT code gave the bands.", "The share at short range was tuned on a Wannier function of the topmost isolated valence bands (3 per formula unit), the one whose mean level was highest in a first trial. Its centre is at Br, and its spread is 1.97 Å².", "This is the gap of a rigid lattice. Zero-point motion narrows MgO's by 0.5 eV and LiF's by 1.2 (Miglio et al., arXiv:2011.12765; Engel et al., arXiv:2205.04265)."], "structure": {"cell": {"a": 6.847}, "sites": [["Rb", "4a", 0, 0, 0], ["Br", "4b", 0.5, 0.5, 0.5]], "relaxed_in": "r²SCAN+rVV10", "starting_structure": "a measured one from the Crystallography Open Database"}, "values": {"band_gap_by_the_optimally_tuned_hybrid_in_eV": 7.69, "excess_of_the_least_direct_gap_over_the_band_gap_by_the_optimally_tuned_hybrid_in_eV": 0, "tuned_share_of_exact_exchange_at_short_range_in_%": 53.3, "spread_of_the_Wannier_function_that_it's_tuned_on_in_Å²": 1.97}, "notes_on_the_results": {"notes": ["At long range the share is 40.9%, the inverse of the electronic permittivity, which by perturbation theory in r²SCAN is 2.45.", "In exact theory, taking an electron out of the highest filled level costs just that level's depth. A solid's bands are too spread out to show whether a hybrid obeys this, so it is asked of the function. In a cell of 16 atoms, with 0.98 eV added for the hole's periodic images, taking the electron out cost 0.40 eV more than the depth at a share of 36%, and 0.01 eV more than the depth at a share of 53%. A straight line through those gives the tuned share, 53.3%. An error of a tenth in the images' term would move that by 4.2 points.", "Band gap in the tuned hybrid, with spin–orbit coupling: 7.69 eV, direct, at Γ. Without the coupling the band gap is 7.88 eV."]}, "run_times": {"this_calculation": ["Our DFT code, r²SCAN DFPT permittivity and Born charges with their ground state (2 atoms, 5×5×5 k-mesh, 6×6×6 k-mesh for the field's response in a reduced basis): 17 s on 4 vCPUs (Intel Xeon).", "pydefect, image-charge correction: 2 s on 4 vCPUs (AMD EPYC).", "Our DFT code, PBE-based global hybrid single point (2 atoms, 4×4×4 k-mesh): 3 s on 16 vCPUs (Intel Xeon).", "Our DFT code, range-separated hybrid single point (2 atoms, 4×4×4 k-mesh): 3 s on 16 vCPUs (Intel Xeon).", "Our DFT code, r²SCAN+SOC single point with band energies (2 atoms, 4×4×4 k-mesh, with a search for the band edges over many further k-points): 5 s on 4 vCPUs (Intel Xeon).", "Our DFT code, PBE-based global hybrid+SOC single point (2 atoms, 4×4×4 k-mesh): 8 s on 16 vCPUs (Intel Xeon)."]}}